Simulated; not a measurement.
{"formula": "Rb2B10O14(OH)4·H2O", "space_group": "P-1", "property": "refractive index and optical absorption", "method": {"name": "r²SCAN by independent particles, moved to HSE06's gap, without excitons, local fields, phonons or spin–orbit coupling", "program": "dft", "known_error": "In our tests on 54 crystals with direct gaps over 1.2 eV, it missed the refractive index measured below the gap by 3% on average, while Abbe numbers were about a quarter too high, and absorption near the edge was often only half the measured."}, "notes": ["The onsets share the error of HSE06's gap. In our tests on 19 crystals other than halides to which it gave over 6 eV, HSE06 missed the measured gap, mostly an edge of absorption, by 0.65 eV on average, and was usually too narrow.", "The remaining notes are on the crystal's structure and ground state.", "The gap in r²SCAN is typically 20 to 30% too narrow, by our tests."], "caution": "The crystal's structure or ground state is in some doubt; see the notes after the results.", "structure": {"cell": {"a": 7.607, "b": 9.252, "c": 12.003, "alpha": 99.04, "beta": 106.35, "gamma": 91.24}, "sites": [["Rb", "2i", 0.0135, 0.4514, 0.2431], ["Rb", "2i", 0.4113, 0.2302, 0.7103], ["H", "2i", 0.0616, 0.8107, 0.5951], ["H", "2i", 0.0966, 0.9424, 0.7826], ["H", "2i", 0.1302, 0.3808, 0.5021], ["H", "2i", 0.2356, 0.1113, 0.1298], ["H", "2i", 0.2375, 0.8215, 0.7809], ["H", "2i", 0.3608, 0.9175, 0.0262], ["B", "2i", 0.0793, 0.8357, 0.4354], ["B", "2i", 0.0822, 0.1455, 0.972], ["B", "2i", 0.0962, 0.8361, 0.2329], ["B", "2i", 0.1331, 0.6707, 0.0588], ["B", "2i", 0.2732, 0.0191, 0.4025], ["B", "2i", 0.318, 0.554, 0.5606], ["B", "2i", 0.3229, 0.454, 0.0578], ["B", "2i", 0.4563, 0.2479, 0.4006], ["B", "2i", 0.4925, 0.7454, 0.9717], ["B", "2i", 0.4985, 0.6454, 0.7672], ["O", "2i", 0.0065, 0.7411, 0.9814], ["O", "2i", 0.0163, 0.7838, 0.3182], ["O", "2i", 0.0158, 0.7665, 0.51], ["O", "2i", 0.0495, 0.1053, 0.8546], ["O", "2i", 0.1179, 0.8503, 0.7369], ["O", "2i", 0.1749, 0.7122, 0.176], ["O", "2i", 0.2012, 0.9585, 0.4801], ["O", "2i", 0.2001, 0.4531, 0.4769], ["O", "2i", 0.2092, 0.0744, 0.0459], ["O", "2i", 0.2054, 0.5523, 0.006], ["O", "2i", 0.2411, 0.9539, 0.2894], ["O", "2i", 0.3464, 0.556, 0.6779], ["O", "2i", 0.3729, 0.4543, 0.1745], ["O", "2i", 0.3833, 0.1459, 0.4503], ["O", "2i", 0.3828, 0.3528, 0.9812], ["O", "2i", 0.4041, 0.2558, 0.2844], ["O", "2i", 0.4093, 0.6552, 0.5194], ["O", "2i", 0.4236, 0.7369, 0.8536], ["O", "2i", 0.444, 0.8436, 0.0532]], "relaxed_in": "r²SCAN", "starting_structure": "a calculated one from the Materials Project"}, "values": {"refractive_index_at_long_wavelengths": 1.52, "electronic_permittivity": 2.31, "refractive_index_at_589_nm": 1.53, "refractive_index_at_589_nm_by_polarisation": {"along a": 1.5, "at 4° from b": 1.52, "nearly perpendicular to the ab plane": 1.57}, "birefringence_at_long_wavelengths": 0.063, "birefringence_at_589_nm": 0.065, "abbe_number": 85, "onset_of_direct_absorption_at_1_per_μm_eV": 8.21, "onset_above_band_gap_eV": 0.48, "onset_of_direct_absorption_at_10_per_μm_eV": 8.75, "direct_absorption_at_589_nm_per_μm": 0, "efficiency_of_an_ideal_solar_cell_0.5_μm_thick_by_direct_absorption_percent": 0.0}, "ground_state": {"method": "r²SCAN", "program": "dft", "energy_above_hull_meV_per_atom": 0, "magnetic_order": "none"}, "notes_on_the_results": {"notes": ["Every transition is moved up by 1.14 eV, which makes the least direct gap 7.78 eV, as in HSE06. The band gap in HSE06 is 7.72 eV, and without phonons nothing is absorbed between the two.", "The transition across r²SCAN's least direct gap, at Γ, is weak: its Kane energy 2|p|²/m is 0.06 eV, as a mean over polarisations. That is summed over the 2 transitions within about 0.03 eV of the lowest. The first transition at that point whose mean Kane energy is 1 eV or more lies 1.04 eV higher.", "Direct absorption that is under 1 per μm, but can still matter in a thick piece, begins at the least direct gap of 7.78 eV.", "Some polarisation reaches 1 per μm at 8.07 eV, and at 8.56 eV all of them do, a spread of 0.49 eV. The first polarisation lies at 14° from b and the last at 32° from c, 87° apart.", "Up to 15 eV, the mean ε₂, smoothed by 0.1 eV, has peaks of 2.2 at 9.8 eV and 2.2 at 10.8 eV.", "The remaining notes are on the crystal's structure and ground state.", "The crystal's relaxation moved far from the starting structure."]}, "run_times": {"this_property": ["HSE06 single point with band energies (74 atoms, 12 k-points, bands at 6 k-points): 52 s on 32 vCPUs (AMD EPYC).", "r²SCAN single point with independent-particle optics (74 atoms, 24 k-points, 12-point k-mesh for the optics, 379 bands, k·p interpolation between the k-points): 82 s on 16 vCPUs (AMD EPYC).", "r²SCAN single point with independent-particle optics (74 atoms, 24 k-points, 1 k-point for the optics, 144 empty bands): 40 s on 16 vCPUs (AMD EPYC).", "Together these used 60 vCPU-minutes."]}}